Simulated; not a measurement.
{"material": "amorphous SiO₂/largely crystalline HfO₂ with an oxide layer of 75% Y and 25% P", "family": "dipole layers between amorphous silica and largely crystalline hafnia", "design": {"dopant": "P", "codopant": "Y", "share": 75}, "added_cations_1e14_per_cm2": {"P": 1.81, "Y": 5.44}, "method": "Learned potentials made this structure. NEP89 quenched the two films, and PET-MAD relaxed them, and then, with every mass set to 25 u, melted the middle of the stack at 5000 K, held it at 3200 K for 4.5 ps, cooled it to 1400 K in 9 ps and then to 100 K, and relaxed it. r²SCAN at 500 eV (PAW, Γ point, dipole correction) then relaxed it for up to 12 steps, towards 0.12 eV/Å. Atoms tagged 0 stayed where the potentials put them, and those tagged 2 moved as one body. The undoped stacks' and crystalline oxides' values were calculated beforehand in the DFT code, with the same PAW files. A threshold shift is the vacuum step of a blank, which is the same stack with a layer of HfO₂, less this stack's. In trials with P alone, no chain of bonds joined the silica to the hafnia in 3 of 16 cells. The shift of such a cell is that of two separate faces with the oxide between them, and not of a bonded gate stack.", "check_against_measurements": "This method missed its check: for six elements, differences between mean shifts were 0.32 V off, where 0.25 was allowed and predicting no change gives 0.44. That supports a large change's direction, and not its size. The other quantities are unchecked. No measured shift was compared for P. Measured with Y alone, in other stacks: −0.14 V for 0.1 nm of its oxide, and −0.22 V for 0.7 nm (Zheng et al., IEEE Transactions on Electron Devices, 2022).", "limits": "There is no silicon channel, gate metal or fixed charge, and the layer was put at the interface by hand. The potentials have no explicit long-range electrostatics. PET-MAD's energies favour large dipoles more than r²SCAN's do, so it probably exaggerates differences between layers. The slab's free faces can set its gap. The melt's height is fixed by an assumed volume for each oxide, which the added thickness mostly repeats.", "note": "This is one small glass. Its step scatters from glass to glass by 0.6 to 1.2 V, depending on the layer, so only the mean of many is a prediction. A state's shares are as the DFT code divides it among the atoms, and another division would give other shares.", "zero_of_the_shifts": "The blank only adds HfO₂ to HfO₂, which should shift nothing, yet its vacuum step lies 0.26 ± 0.05 V from that of the stack with no layer, for an unknown cause. So the zero of these shifts is unsure by about that much, and those from the blank were mostly more negative than the measured ones.", "threshold_shift_of_all_cells_V": {"mean": -0.339, "standard_error": 0.076, "cells": 128, "mean_from_the_stack_with_no_layer": -0.074}, "r2SCAN": {"vacuum_step_hafnia_less_silica_eV": -2.152, "slab_gap_eV": 3.315, "highest_filled_state_shares": {"O": 0.94, "Si": 0.02, "Hf": 0.01, "Y": 0.03, "P": 0.0}, "lowest_empty_state_shares": {"O": 0.39, "Si": 0.0, "Hf": 0.61, "Y": 0.0, "P": 0.0}, "threshold_shift_V": 0.149, "largest_force_left_eV_per_angstrom": 0.09, "dopants": {"P": {"effective_coordination_number": 3.98, "oxygen_bond_angstrom": 1.54, "share_of_its_oxygens_on_Si": 0.12, "share_of_its_oxygens_on_Hf": 0.62}, "Y": {"effective_coordination_number": 5.09, "oxygen_bond_angstrom": 2.259, "share_of_its_oxygens_on_Si": 0.48, "share_of_its_oxygens_on_Hf": 0.59}}, "Si_O_Si_bridges": 40, "oxygens_on_one_Si": 16, "O_O_bonds": 0}, "structure_from_the_learned_potentials": {"cell_angstrom": [10.5, 10.5, 30.0], "elements": "O O Si O Si Si Si O O O O Si O O O O O O O Si O Si O Si O Si Si O O Si O Si O O O O O Si O O Si O Si Si O O Si O O O O Si Si O O O Si O Si O O O O O O O O Si O Si Si O Hf O O Hf O Hf O O Hf O Hf O O O O O Hf Hf O O Hf O O O O Hf O O Hf O O O O O O O Hf Hf O O O O Hf O Hf O Hf Hf O O Hf Hf Hf O O Hf O O Hf O Hf O O O O Hf O Hf O O O O Y Y O O Y O O O O O O O P Y P O Y O O Y O O", "tags": "0111000110110110100101010110110110111100010001011111101100011000100111012211111112222121122112112121121111221221212222211222112122222111221121211111111111111111111111", "positions_angstrom": [[1.367, 3.552, 9.122], [10.187, 5.072, 10.731], [6.78, 5.036, 9.624], [3.128, 6.66, 12.804], [2.68, 0.043, 7.327], [1.785, 3.06, 7.626], [7.221, 2.867, 6.011], [5.812, 0.731, 14.103], [9.281, 10.278, 10.94], [1.906, 1.447, 7.559], [6.979, 9.54, 11.737], [4.067, 7.951, 12.319], [5.672, 4.278, 8.714], [1.328, 2.51, 16.286], [5.597, 7.58, 12.705], [3.459, 10.0, 8.673], [2.168, 0.923, 13.789], [0.466, 3.497, 6.701], [2.461, 7.602, 8.653], [9.891, 2.24, 12.863], [6.526, 1.433, 5.61], [0.716, 8.538, 15.582], [8.234, 2.994, 7.363], [7.684, 10.318, 10.553], [9.153, 5.465, 6.633], [6.538, 6.261, 12.241], [7.224, 2.672, 11.481], [6.089, 9.77, 6.844], [7.311, 1.382, 10.537], [5.668, 2.294, 13.917], [8.081, 5.749, 8.951], [0.043, 9.287, 10.937], [9.452, 0.867, 13.691], [5.876, 3.805, 6.224], [0.219, 3.076, 14.015], [10.152, 7.757, 11.305], [6.089, 6.071, 10.671], [0.822, 3.859, 10.67], [10.291, 7.312, 7.946], [7.688, 7.738, 7.421], [4.943, 3.433, 7.534], [1.265, 8.901, 14.124], [8.811, 6.591, 7.754], [9.366, 3.856, 6.481], [3.839, 0.305, 6.179], [3.799, 8.233, 10.771], [5.399, 0.698, 6.576], [2.038, 4.49, 11.617], [8.302, 5.147, 14.883], [7.116, 8.46, 15.309], [0.375, 5.994, 13.017], [9.769, 6.266, 11.801], [5.866, 8.377, 16.42], [5.242, 8.067, 8.634], [6.014, 5.186, 13.283], [0.293, 2.508, 11.459], [3.756, 8.474, 9.205], [8.5, 3.417, 5.091], [6.584, 8.789, 8.011], [2.307, 4.825, 14.323], [8.199, 6.37, 12.222], [1.533, 9.385, 7.03], [3.312, 3.668, 7.324], [7.314, 9.8, 9.06], [5.85, 2.635, 12.329], [0.505, 9.265, 9.423], [5.182, 1.82, 7.766], [2.08, 9.927, 13.202], [7.428, 3.908, 10.521], [1.94, 5.525, 12.882], [1.046, 8.33, 8.209], [1.262, 9.893, 11.802], [8.429, 9.644, 23.374], [4.931, 0.58, 24.902], [5.237, 6.913, 20.676], [3.101, 7.072, 17.519], [4.829, 2.138, 17.445], [5.029, 3.892, 17.995], [8.292, 1.707, 20.498], [5.117, 1.758, 20.246], [10.11, 2.694, 20.843], [10.177, 5.512, 23.093], [1.425, 4.393, 23.378], [3.179, 0.256, 23.09], [3.178, 5.504, 23.084], [10.178, 9.668, 16.092], [10.179, 0.261, 23.082], [6.644, 7.725, 17.702], [1.435, 4.94, 19.242], [6.679, 6.98, 24.475], [1.427, 0.578, 24.903], [1.416, 5.667, 17.396], [2.235, 2.704, 14.628], [1.425, 3.02, 24.853], [3.934, 5.209, 17.026], [6.783, 4.145, 19.19], [4.924, 3.022, 24.857], [8.607, 5.241, 19.353], [3.177, 2.978, 22.896], [10.465, 6.174, 20.076], [6.627, 2.946, 20.818], [8.426, 5.832, 24.909], [10.141, 3.757, 19.158], [2.609, 6.512, 19.592], [9.568, 8.818, 18.936], [1.422, 3.975, 21.19], [10.178, 8.235, 22.896], [6.678, 8.233, 22.892], [6.596, 8.376, 20.714], [10.179, 6.982, 24.481], [4.928, 5.83, 24.898], [6.682, 9.889, 19.372], [10.179, 2.985, 22.895], [4.885, 4.005, 21.336], [3.179, 6.977, 24.471], [3.178, 8.229, 22.888], [10.18, 1.728, 24.476], [6.68, 0.261, 23.085], [6.679, 1.726, 24.48], [3.375, 2.682, 20.825], [8.486, 0.702, 17.446], [8.43, 0.578, 24.902], [1.428, 9.643, 23.374], [3.179, 1.727, 24.481], [9.845, 7.946, 20.679], [3.166, 3.732, 19.171], [8.428, 8.274, 24.848], [3.609, 7.892, 20.678], [4.928, 8.272, 24.846], [8.43, 3.02, 24.85], [4.928, 4.389, 23.378], [6.679, 5.508, 23.086], [8.429, 4.395, 23.38], [0.107, 0.808, 19.632], [3.778, 8.582, 18.806], [8.453, 9.392, 21.279], [1.431, 8.272, 24.847], [4.93, 9.643, 23.374], [4.873, 9.435, 21.285], [8.527, 0.094, 19.218], [1.43, 5.831, 24.904], [1.348, 9.444, 20.93], [6.673, 2.982, 22.899], [8.086, 6.929, 20.425], [7.4, 9.97, 13.743], [9.911, 1.368, 15.946], [7.012, 2.882, 14.714], [8.465, 2.864, 12.489], [8.682, 7.971, 16.933], [5.258, 9.823, 16.647], [4.323, 3.04, 14.494], [10.288, 7.21, 15.516], [8.52, 4.108, 21.262], [8.748, 3.324, 16.403], [6.376, 4.522, 16.39], [4.612, 7.383, 15.969], [1.431, 0.391, 20.317], [4.758, 0.181, 18.461], [7.613, 4.008, 15.596], [2.685, 0.685, 19.52], [4.635, 5.416, 14.877], [3.57, 9.289, 13.062], [9.028, 5.884, 17.59], [10.37, 5.07, 15.845], [1.48, 1.465, 21.435], [1.939, 8.325, 16.603]]}, "structure_after_r2SCAN": {"cell_angstrom": [10.5, 10.5, 30.0], "elements": "O O Si O Si Si Si O O O O Si O O O O O O O Si O Si O Si O Si Si O O Si O Si O O O O O Si O O Si O Si Si O O Si O O O O Si Si O O O Si O Si O O O O O O O O Si O Si Si O Hf O O Hf O Hf O O Hf O Hf O O O O O Hf Hf O O Hf O O O O Hf O O Hf O O O O O O O Hf Hf O O O O Hf O Hf O Hf Hf O O Hf Hf Hf O O Hf O O Hf O Hf O O O O Hf O Hf O O O O Y Y O O Y O O O O O O O P Y P O Y O O Y O O", "tags": "0111000110110110100101010110110110111100010001011111101100011000100111012211111112222121122112112121121111221221212222211222112122222111221121211111111111111111111111", "positions_angstrom": [[1.367, 3.552, 9.122], [10.213, 4.86, 10.795], [6.827, 4.96, 9.621], [3.262, 6.502, 12.748], [2.68, 0.043, 7.327], [1.785, 3.06, 7.626], [7.221, 2.867, 6.011], [6.103, 0.514, 14.205], [9.138, 9.665, 11.189], [1.906, 1.447, 7.559], [6.664, 9.698, 11.662], [4.176, 7.823, 12.292], [5.672, 4.278, 8.714], [1.503, 2.351, 16.275], [5.723, 7.481, 12.692], [3.459, 10.0, 8.673], [2.196, 0.666, 13.889], [0.466, 3.497, 6.701], [2.461, 7.602, 8.653], [10.037, 2.148, 12.851], [6.526, 1.433, 5.61], [0.893, 8.271, 15.585], [8.234, 2.994, 7.363], [7.688, 10.209, 10.576], [9.153, 5.465, 6.633], [6.676, 6.166, 12.256], [7.487, 2.589, 11.493], [6.089, 9.77, 6.844], [7.86, 1.309, 10.596], [5.901, 2.05, 13.918], [8.081, 5.749, 8.951], [0.112, 9.048, 10.955], [9.537, 0.774, 13.62], [5.876, 3.805, 6.224], [0.436, 2.909, 13.995], [10.499, 7.457, 11.212], [6.179, 5.967, 10.714], [0.896, 3.721, 10.686], [10.291, 7.312, 7.946], [7.688, 7.738, 7.421], [4.943, 3.433, 7.534], [1.384, 8.597, 14.094], [8.811, 6.591, 7.754], [9.366, 3.856, 6.481], [3.839, 0.305, 6.179], [3.847, 8.155, 10.761], [5.399, 0.698, 6.576], [2.14, 4.34, 11.598], [8.54, 4.971, 14.921], [7.291, 8.227, 15.206], [0.517, 5.794, 13.058], [9.917, 6.088, 11.838], [6.038, 8.111, 16.301], [5.242, 8.067, 8.634], [6.221, 5.063, 13.295], [0.431, 2.326, 11.436], [3.756, 8.474, 9.205], [8.5, 3.417, 5.091], [6.584, 8.789, 8.011], [2.521, 4.618, 14.284], [8.345, 6.365, 12.228], [1.533, 9.385, 7.03], [3.312, 3.668, 7.324], [7.314, 9.8, 9.06], [6.119, 2.368, 12.328], [0.505, 9.265, 9.423], [5.182, 1.82, 7.766], [2.142, 9.703, 13.212], [7.466, 3.783, 10.46], [2.092, 5.36, 12.874], [1.046, 8.33, 8.209], [1.278, 9.741, 11.836], [8.748, 9.284, 23.383], [5.25, 0.219, 24.91], [5.536, 6.624, 20.582], [3.327, 6.845, 17.496], [5.172, 1.905, 17.49], [5.334, 3.667, 18.022], [8.609, 1.372, 20.521], [5.435, 1.418, 20.29], [10.429, 2.376, 20.843], [10.495, 5.152, 23.102], [1.743, 4.032, 23.387], [3.498, -0.104, 23.099], [3.496, 5.143, 23.092], [10.325, 9.4, 16.038], [10.498, -0.099, 23.091], [6.795, 7.378, 17.547], [1.749, 4.644, 19.241], [6.998, 6.619, 24.484], [1.746, 0.218, 24.912], [1.683, 5.407, 17.413], [2.41, 2.48, 14.613], [1.743, 2.66, 24.862], [4.21, 4.989, 17.059], [7.091, 3.836, 19.219], [5.243, 2.661, 24.865], [8.92, 4.92, 19.374], [3.495, 2.617, 22.905], [10.764, 5.849, 20.103], [6.945, 2.609, 20.822], [8.745, 5.471, 24.918], [10.46, 3.441, 19.164], [2.88, 6.237, 19.606], [9.839, 8.494, 18.895], [1.738, 3.643, 21.192], [10.496, 7.874, 22.905], [6.997, 7.872, 22.901], [6.906, 8.061, 20.726], [10.497, 6.622, 24.49], [5.247, 5.47, 24.907], [7.009, 9.52, 19.326], [10.498, 2.625, 22.904], [5.202, 3.674, 21.346], [3.498, 6.616, 24.48], [3.497, 7.869, 22.896], [10.498, 1.368, 24.485], [6.999, -0.1, 23.094], [6.998, 1.366, 24.489], [3.69, 2.369, 20.827], [8.767, 0.514, 17.493], [8.748, 0.218, 24.911], [1.747, 9.283, 23.383], [3.497, 1.366, 24.49], [10.157, 7.642, 20.638], [3.488, 3.453, 19.194], [8.746, 7.913, 24.857], [3.904, 7.605, 20.649], [5.246, 7.911, 24.854], [8.749, 2.66, 24.859], [5.246, 4.028, 23.386], [6.998, 5.147, 23.095], [8.747, 4.035, 23.389], [0.429, 0.48, 19.638], [4.018, 8.328, 18.799], [8.773, 9.067, 21.286], [1.749, 7.912, 24.856], [5.248, 9.282, 23.383], [5.199, 9.113, 21.298], [8.84, -0.212, 19.213], [1.749, 5.47, 24.913], [1.669, 9.128, 20.927], [6.992, 2.621, 22.908], [8.391, 6.623, 20.405], [7.562, 9.702, 13.575], [10.091, 1.112, 15.892], [7.204, 2.744, 14.672], [8.693, 2.965, 12.505], [8.837, 7.639, 16.874], [5.458, 9.552, 16.616], [4.516, 2.766, 14.454], [10.516, 6.914, 15.564], [8.841, 3.77, 21.276], [8.969, 3.076, 16.353], [6.622, 4.302, 16.414], [4.748, 7.156, 15.857], [1.75, 0.08, 20.33], [5.079, -0.095, 18.444], [7.841, 3.81, 15.584], [3.0, 0.399, 19.538], [4.826, 5.143, 14.887], [3.656, 9.139, 13.063], [9.269, 5.588, 17.617], [10.626, 4.775, 15.876], [1.787, 1.13, 21.465], [2.13, 8.099, 16.602]]}, "run_times": ["melt and quench of 2 cells with the learned potential PET-MAD, 64 runs (166 atoms): 2,109 to 5,119 s each on 4 vCPUs (AMD EPYC, Intel Xeon).", "r²SCAN relaxation, 128 runs (166 atoms): 110 to 1,414 s each on 16 vCPUs (AMD EPYC, Intel Xeon).", "HSE06 single point, 4 runs (166 atoms): 738 to 1,141 s each on 16 vCPUs (Intel Xeon)."]}